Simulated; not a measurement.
{"material": "amorphous Sc₀.₉Si₀.₁O₁.₅₅ on Si₃Ge", "family": "amorphous insulators on silicon, germanium and other cubic channels", "design": {"channel": "Si3Ge", "host": "Sc", "guest": "Si", "share": 0.1, "nitrogen": 0}, "what": "one periodic stack of amorphous Sc₀.₉Si₀.₁O₁.₅₅ and Si₃Ge(001), with two interfaces", "formula": "Sc44Ge24O92Si69", "method": "A stack is periodic, with two abrupt interfaces on Si₃Ge(001), and has no native oxide, interlayer, hydrogen or fixed charge. The insulator has just enough extra anions to take the electrons of the faces' cut bonds. The channel is an unstrained, ordered cell of eight atoms, and not a random alloy. The insulator was melted and quenched between the faces by the learned potential PET-MAD, with every mass set to 25 u, under restraints that keep the channel whole, its back bonds free of anions, the anions apart and the film unpolarised. Then r²SCAN relaxed it for up to about eight steps at one k-point, with the channel's inner planes held, and lined up the two sides by the potentials at their atoms. The insulator's edges are medians over 6 cells of the glass alone, which PET-MAD quenched and r²SCAN relaxed. They are from PBE0 with 1/ε∞ of exact exchange, in one snapshot of PET-MAD's zero-point and 300 K vibrations. The channel's edges are HSE06's at r²SCAN's lattice, with the valence edge raised as spin–orbit coupling raises r²SCAN's. The code is our DFT code, but for the channel's lattice and spin–orbit shift and the glass's ε∞, which are VASP's.", "check_against_measurements": {"summary": "This method failed its check, against internal photoemission from one group on 12 channels and photoemission from seven groups on silicon. Between channels, a change in the insulator's conduction edge over the channel's valence edge was 0.68 eV off (root mean square), where 0.5 was allowed and predicting no change gives 0.70. A change of insulator was 0.69 eV off for electrons, against 0.64, and 0.87 for holes, against 0.92. Without silica, both were about twice as far off as predicting no change. Against internal photoemission, the conduction edges of insulators other than silica lay 0.5 eV too low on silicon, on average, and 0.5 eV too high on germanium. Barriers for holes were 0.7 eV too high on average, and Al₂O₃'s and HfO₂'s on silicon 0.9 to 2.3 eV too high. Nine of the alloy channels weren't compared, SiGe among them. The channel's gap, which the barrier for electrons subtracts, is unchecked, as are the density, the permittivity and the bonds.", "properties": {}}, "caveats": ["The potential feels no long-range field, and it sets where the ions near the interface end up, and so the interface's dipole. Melting eight pairs again in r²SCAN moved their mean barriers by up to 0.7 eV, and the standard errors leave that out.", "A stack has a gap if r²SCAN gives it over 0.3 eV at its one k-point. The others are averaged in, and the mean is unsound if they are the majority.", "By our own rule, a cell is partly crystallised if its cations' strongest Bragg peak is over half a perfect crystal's. Glassy ones have 0.15 to 0.4 of it, and some lie between.", "The hybrid's gaps of these glasses can miss those of real films by about 2 eV either way. Silica's is 9.9 eV against a measured 8.9 (Afanas'ev and Stesmans, 2000)."], "against_photoemission": "This very pair wasn't compared. In the check's Sc₂O₃ on Si, the insulator's conduction edge over the channel's valence edge is 0.33 eV below one group's measured value, and the barrier for holes is 0.51 eV above what follows from that group's gap of the insulator. This design may miss by another amount.", "this_stack": {"electron_barrier_ev": 1.721, "hole_barrier_ev": 3.528, "r2scan_gap_at_one_k_point_ev": 1.136}, "mean_of_all_stacks": {"electron_barrier_ev": 2.053, "hole_barrier_ev": 3.197, "percent_with_a_gap": 100.0}, "partly_crystallised": false, "strongest_bragg_peak_of_the_cations": 0.352, "mean_atom_of_the_channel_faces": {"bonds_to_insulator_anions": 2.0, "bonds_to_insulator_cations": 0.0, "bonds_along_the_face": 0.0, "share_with_under_four_bonds": 0.0}, "largest_force_left_ev_angstrom": 0.133, "quench_ps": 13.8, "structure_from_learned_potential": {"lattice_angstrom": [[10.99, 0.0, 0.0], [0.0, 10.99, 0.0], [0.0, 0.0, 31.071]], "sites_fractional": [["Si", 0.0142, 0.0216, 0.4506], ["Si", 0.2218, 0.2271, 0.4439], ["Si", 0.9727, 0.4792, 0.4441], ["Si", 0.2606, 0.7813, 0.4418], ["Si", 0.4724, 0.988, 0.4484], ["Si", 0.7658, 0.2751, 0.4454], ["Si", 0.5268, 0.5181, 0.4434], ["Si", 0.7326, 0.7282, 0.4426], ["Ge", 0.1137, 0.3682, 0.4], ["Si", 0.3713, 0.1266, 0.4007], ["Ge", 0.1144, 0.8829, 0.3994], ["Si", 0.375, 0.6287, 0.403], ["Ge", 0.625, 0.3737, 0.3982], ["Si", 0.8765, 0.1297, 0.4033], ["Ge", 0.6172, 0.8762, 0.4031], ["Si", 0.8752, 0.6243, 0.3986], ["Si", 0.9949, 0.2454, 0.3538], ["Ge", 0.2501, 0.0014, 0.3539], ["Si", 0.9984, 0.7495, 0.3547], ["Ge", 0.2487, 0.4996, 0.357], ["Si", 0.4969, 0.2479, 0.3552], ["Ge", 0.7504, 0.002, 0.3574], ["Si", 0.4972, 0.7492, 0.3554], ["Ge", 0.7508, 0.5013, 0.3529], ["Si", 0.1236, 0.1264, 0.3095], ["Si", 0.3764, 0.3736, 0.3095], ["Si", 0.1236, 0.6264, 0.3095], ["Si", 0.3764, 0.8736, 0.3095], ["Si", 0.6236, 0.1264, 0.3095], ["Si", 0.8764, 0.3736, 0.3095], ["Si", 0.6236, 0.6264, 0.3095], ["Si", 0.8764, 0.8736, 0.3095], ["Si", 0.9986, 0.0014, 0.2663], ["Si", 0.2514, 0.2486, 0.2663], ["Si", 0.9986, 0.5014, 0.2663], ["Si", 0.2514, 0.7486, 0.2663], ["Si", 0.4986, 0.0014, 0.2663], ["Si", 0.7514, 0.2486, 0.2663], ["Si", 0.4986, 0.5014, 0.2663], ["Si", 0.7514, 0.7486, 0.2663], ["Ge", 0.1236, 0.3736, 0.222], ["Si", 0.3764, 0.1264, 0.222], ["Ge", 0.1236, 0.8736, 0.222], ["Si", 0.3764, 0.6264, 0.222], ["Ge", 0.6236, 0.3736, 0.222], ["Si", 0.8764, 0.1264, 0.222], ["Ge", 0.6236, 0.8736, 0.222], ["Si", 0.8764, 0.6264, 0.222], ["Si", 0.9986, 0.2486, 0.1769], ["Ge", 0.2514, 0.0014, 0.1769], ["Si", 0.9986, 0.7486, 0.1769], ["Ge", 0.2514, 0.5014, 0.1769], ["Si", 0.4986, 0.2486, 0.1769], ["Ge", 0.7514, 0.0014, 0.1769], ["Si", 0.4986, 0.7486, 0.1769], ["Ge", 0.7514, 0.5014, 0.1769], ["Si", 0.1236, 0.1264, 0.1326], ["Si", 0.3764, 0.3736, 0.1326], ["Si", 0.1236, 0.6264, 0.1326], ["Si", 0.3764, 0.8736, 0.1326], ["Si", 0.6236, 0.1264, 0.1326], ["Si", 0.8764, 0.3736, 0.1326], ["Si", 0.6236, 0.6264, 0.1326], ["Si", 0.8764, 0.8736, 0.1326], ["Si", 0.0065, 0.9982, 0.0884], ["Si", 0.2567, 0.244, 0.0877], ["Si", 0.0054, 0.4999, 0.0892], ["Si", 0.2521, 0.748, 0.0879], ["Si", 0.5024, 0.003, 0.0874], ["Si", 0.756, 0.2432, 0.0882], ["Si", 0.5044, 0.5009, 0.0897], ["Si", 0.7497, 0.7487, 0.0888], ["Ge", 0.1418, 0.3806, 0.0443], ["Si", 0.3861, 0.1283, 0.0405], ["Ge", 0.1333, 0.8763, 0.0409], ["Si", 0.387, 0.6288, 0.0458], ["Ge", 0.6344, 0.3775, 0.046], ["Si", 0.8885, 0.1226, 0.0435], ["Ge", 0.6328, 0.8802, 0.0426], ["Si", 0.8795, 0.6254, 0.0471], ["Si", 0.0047, 0.2644, 0.0046], ["Ge", 0.2909, 0.9767, 0.9895], ["Si", 0.9916, 0.7535, 0.0034], ["Ge", 0.2969, 0.4859, 0.9951], ["Si", 0.5051, 0.2701, 0.0005], ["Ge", 0.7873, 0.9802, 0.9925], ["Si", 0.5021, 0.7568, 0.0014], ["Ge", 0.7904, 0.4737, 0.9979], ["O", 0.2876, 0.5417, 0.9414], ["O", 0.2792, 0.7656, 0.882], ["Sc", 0.2731, 0.2515, 0.691], ["O", 0.7767, 0.0146, 0.9363], ["O", 0.9614, 0.4851, 0.7203], ["O", 0.23, 0.3571, 0.7436], ["O", 0.7084, 0.7659, 0.5703], ["O", 0.9876, 0.2362, 0.8111], ["Sc", 0.9923, 0.9111, 0.791], ["O", 0.2712, 0.0639, 0.5591], ["O", 0.0188, 0.968, 0.727], ["Sc", 0.4146, 0.8778, 0.904], ["O", 0.1379, 0.7175, 0.7104], ["Sc", 0.7931, 0.7891, 0.642], ["O", 0.5775, 0.8227, 0.7284], ["Sc", 0.3485, 0.6607, 0.5914], ["Sc", 0.3548, 0.1431, 0.8823], ["O", 0.8286, 0.6997, 0.8897], ["Sc", 0.8995, 0.3591, 0.7761], ["O", 0.9663, 0.6996, 0.6443], ["O", 0.5774, 0.7904, 0.8858], ["O", 0.5364, 0.0962, 0.7581], ["O", 0.6236, 0.9104, 0.813], ["Sc", 0.5231, 0.2281, 0.6338], ["O", 0.9001, 0.9265, 0.6049], ["O", 0.5839, 0.678, 0.9694], ["Sc", 0.8871, 0.861, 0.9066], ["Sc", 0.1931, 0.5464, 0.733], ["Sc", 0.5669, 0.9833, 0.6975], ["O", 0.4417, 0.6857, 0.6535], ["Sc", 0.9952, 0.6346, 0.8234], ["O", 0.7181, 0.0079, 0.5542], ["Sc", 0.3608, 0.4095, 0.524], ["Sc", 0.9088, 0.4727, 0.8927], ["O", 0.1285, 0.1175, 0.4612], ["O", 0.6401, 0.1508, 0.6759], ["O", 0.0877, 0.2027, 0.9666], ["Si", 0.5816, 0.7835, 0.8337], ["O", 0.0749, 0.5089, 0.5875], ["Sc", 0.6591, 0.6214, 0.5327], ["Sc", 0.5716, 0.5741, 0.6338], ["O", 0.3547, 0.6051, 0.7492], ["O", 0.1978, 0.764, 0.4891], ["O", 0.5069, 0.0321, 0.4965], ["O", 0.246, 0.2916, 0.9067], ["O", 0.5994, 0.2008, 0.9701], ["O", 0.8843, 0.4757, 0.8267], ["O", 0.1979, 0.7789, 0.5724], ["O", 0.9608, 0.72, 0.5584], ["Sc", 0.6074, 0.1467, 0.5337], ["O", 0.307, 0.8558, 0.7589], ["O", 0.4017, 0.9331, 0.6805], ["O", 0.3084, 0.2023, 0.8125], ["O", 0.2825, 0.5646, 0.5386], ["O", 0.7731, 0.7612, 0.4912], ["O", 0.7763, 0.5041, 0.9417], ["O", 0.6303, 0.6223, 0.459], ["Sc", 0.9286, 0.1471, 0.8615], ["O", 0.3383, 0.9753, 0.8488], ["O", 0.104, 0.1105, 0.8873], ["O", 0.8901, 0.845, 0.9792], ["O", 0.9874, 0.3046, 0.8997], ["Sc", 0.4166, 0.7516, 0.715], ["Sc", 0.5898, 0.9023, 0.5835], ["O", 0.6729, 0.9282, 0.6432], ["O", 0.1063, 0.7935, 0.8239], ["O", 0.7434, 0.1594, 0.8551], ["O", 0.8919, 0.1608, 0.6599], ["Sc", 0.5876, 0.2589, 0.733], ["O", 0.4054, 0.8481, 0.9749], ["O", 0.742, 0.6165, 0.6368], ["O", 0.8633, 0.3973, 0.6252], ["O", 0.9601, 0.9612, 0.4937], ["Si", 0.1127, 0.2351, 0.9156], ["Sc", 0.5378, 0.5408, 0.8202], ["Sc", 0.2882, 0.8939, 0.5293], ["Si", 0.7379, 0.3758, 0.5984], ["O", 0.8648, 0.3822, 0.4585], ["O", 0.5142, 0.064, 0.6009], ["Sc", 0.2727, 0.7109, 0.809], ["O", 0.248, 0.1036, 0.7277], ["O", 0.9132, 0.739, 0.7763], ["Sc", 0.668, 0.6389, 0.9144], ["O", 0.0725, 0.6593, 0.9765], ["O", 0.8096, 0.7789, 0.7042], ["O", 0.2187, 0.3166, 0.5723], ["O", 0.8083, 0.9839, 0.7657], ["Sc", 0.8917, 0.0999, 0.7204], ["O", 0.2999, 0.5009, 0.6229], ["O", 0.4132, 0.85, 0.5738], ["O", 0.754, 0.4819, 0.5608], ["O", 0.3235, 0.1749, 0.6293], ["O", 0.4474, 0.2914, 0.6909], ["O", 0.6977, 0.2224, 0.487], ["O", 0.9049, 0.3597, 0.9865], ["Sc", 0.6876, 0.0785, 0.8006], ["O", 0.4393, 0.2579, 0.5595], ["O", 0.3638, 0.4833, 0.8387], ["O", 0.0615, 0.8362, 0.9138], ["Sc", 0.9588, 0.6766, 0.7129], ["Sc", 0.63, 0.1501, 0.9094], ["O", 0.1742, 0.9308, 0.645], ["Sc", 0.1551, 0.9284, 0.8692], ["O", 0.0342, 0.541, 0.4851], ["Sc", 0.4016, 0.4249, 0.9008], ["O", 0.2835, 0.3006, 0.4828], ["O", 0.1365, 0.3518, 0.6522], ["Sc", 0.3403, 0.022, 0.7868], ["O", 0.416, 0.3726, 0.9766], ["Sc", 0.3573, 0.3659, 0.7913], ["Sc", 0.9664, 0.3362, 0.6753], ["O", 0.2813, 0.0055, 0.9332], ["Sc", 0.3403, 0.9776, 0.6223], ["O", 0.5048, 0.0356, 0.9008], ["Sc", 0.1843, 0.9182, 0.7098], ["O", 0.4542, 0.7211, 0.8191], ["O", 0.5029, 0.4665, 0.4914], ["O", 0.9291, 0.9634, 0.8513], ["O", 0.5646, 0.5196, 0.8823], ["O", 0.6716, 0.6816, 0.8109], ["Sc", 0.056, 0.8275, 0.611], ["O", 0.0043, 0.2417, 0.7299], ["O", 0.7147, 0.2338, 0.5851], ["Sc", 0.7371, 0.8052, 0.7626], ["O", 0.7636, 0.2379, 0.7565], ["Si", 0.1819, 0.4255, 0.6083], ["Si", 0.3101, 0.1977, 0.5768], ["Sc", 0.9034, 0.5758, 0.5992], ["Sc", 0.7798, 0.0761, 0.6194], ["O", 0.6142, 0.3947, 0.6277], ["O", 0.5341, 0.3889, 0.7784], ["Sc", 0.8506, 0.8696, 0.5374], ["O", 0.1413, 0.5761, 0.7915], ["O", 0.362, 0.8859, 0.4618], ["O", 0.4862, 0.2678, 0.8875], ["O", 0.0522, 0.5702, 0.8828], ["Sc", 0.115, 0.6374, 0.5301], ["Sc", 0.1569, 0.6727, 0.9192], ["O", 0.1423, 0.0216, 0.8013], ["O", 0.5188, 0.6014, 0.5729], ["Sc", 0.1375, 0.189, 0.7767]]}, "structure_after_r2scan": {"lattice_angstrom": [[10.99, 0.0, 0.0], [0.0, 10.99, 0.0], [0.0, 0.0, 31.071]], "sites_fractional": [["Si", 0.0154, 0.0222, 0.4526], ["Si", 0.2222, 0.2272, 0.4431], ["Si", 0.9636, 0.4758, 0.4411], ["Si", 0.2557, 0.7766, 0.4408], ["Si", 0.4666, 0.9803, 0.4492], ["Si", 0.76, 0.272, 0.444], ["Si", 0.5259, 0.5275, 0.4427], ["Si", 0.7325, 0.7305, 0.4378], ["Ge", 0.1121, 0.3676, 0.3998], ["Si", 0.3713, 0.1245, 0.4018], ["Ge", 0.1099, 0.8813, 0.4001], ["Si", 0.3734, 0.6301, 0.4019], ["Ge", 0.6185, 0.3744, 0.399], ["Si", 0.8745, 0.1264, 0.4046], ["Ge", 0.6105, 0.8749, 0.4018], ["Si", 0.8708, 0.6215, 0.396], ["Si", 0.9933, 0.2431, 0.3539], ["Ge", 0.2488, 0.0, 0.3542], ["Si", 0.9969, 0.748, 0.3538], ["Ge", 0.2477, 0.498, 0.3563], ["Si", 0.4947, 0.2463, 0.355], ["Ge", 0.7492, 0.0011, 0.3571], ["Si", 0.4953, 0.7488, 0.354], ["Ge", 0.7467, 0.4975, 0.3518], ["Si", 0.1236, 0.1264, 0.3095], ["Si", 0.3764, 0.3736, 0.3095], ["Si", 0.1236, 0.6264, 0.3095], ["Si", 0.3764, 0.8736, 0.3095], ["Si", 0.6236, 0.1264, 0.3095], ["Si", 0.8764, 0.3736, 0.3095], ["Si", 0.6236, 0.6264, 0.3095], ["Si", 0.8764, 0.8736, 0.3095], ["Si", 0.9986, 0.0014, 0.2663], ["Si", 0.2514, 0.2486, 0.2663], ["Si", 0.9986, 0.5014, 0.2663], ["Si", 0.2514, 0.7486, 0.2663], ["Si", 0.4986, 0.0014, 0.2663], ["Si", 0.7514, 0.2486, 0.2663], ["Si", 0.4986, 0.5014, 0.2663], ["Si", 0.7514, 0.7486, 0.2663], ["Ge", 0.1236, 0.3736, 0.222], ["Si", 0.3764, 0.1264, 0.222], ["Ge", 0.1236, 0.8736, 0.222], ["Si", 0.3764, 0.6264, 0.222], ["Ge", 0.6236, 0.3736, 0.222], ["Si", 0.8764, 0.1264, 0.222], ["Ge", 0.6236, 0.8736, 0.222], ["Si", 0.8764, 0.6264, 0.222], ["Si", 0.9986, 0.2486, 0.1769], ["Ge", 0.2514, 0.0014, 0.1769], ["Si", 0.9986, 0.7486, 0.1769], ["Ge", 0.2514, 0.5014, 0.1769], ["Si", 0.4986, 0.2486, 0.1769], ["Ge", 0.7514, 0.0014, 0.1769], ["Si", 0.4986, 0.7486, 0.1769], ["Ge", 0.7514, 0.5014, 0.1769], ["Si", 0.1236, 0.1264, 0.1326], ["Si", 0.3764, 0.3736, 0.1326], ["Si", 0.1236, 0.6264, 0.1326], ["Si", 0.3764, 0.8736, 0.1326], ["Si", 0.6236, 0.1264, 0.1326], ["Si", 0.8764, 0.3736, 0.1326], ["Si", 0.6236, 0.6264, 0.1326], ["Si", 0.8764, 0.8736, 0.1326], ["Si", 0.0057, 0.9985, 0.0881], ["Si", 0.2544, 0.2448, 0.0878], ["Si", 0.0045, 0.5, 0.089], ["Si", 0.2501, 0.7484, 0.0879], ["Si", 0.5023, 0.0026, 0.0874], ["Si", 0.7533, 0.2445, 0.0883], ["Si", 0.5042, 0.5006, 0.0897], ["Si", 0.7479, 0.7492, 0.0889], ["Ge", 0.137, 0.3785, 0.0436], ["Si", 0.3822, 0.1264, 0.0409], ["Ge", 0.129, 0.8745, 0.0403], ["Si", 0.3829, 0.6264, 0.046], ["Ge", 0.6299, 0.3759, 0.045], ["Si", 0.8836, 0.1219, 0.0436], ["Ge", 0.629, 0.8786, 0.0418], ["Si", 0.875, 0.6239, 0.0473], ["Si", 0.9967, 0.2639, 0.0046], ["Ge", 0.2854, 0.9751, 0.9909], ["Si", 0.9853, 0.7521, 0.0037], ["Ge", 0.291, 0.4836, 0.9958], ["Si", 0.4979, 0.2672, 0.0005], ["Ge", 0.7829, 0.9789, 0.993], ["Si", 0.4953, 0.7553, 0.0018], ["Ge", 0.7848, 0.4738, 0.9982], ["O", 0.2742, 0.5347, 0.9416], ["O", 0.2618, 0.7585, 0.8803], ["Sc", 0.2497, 0.2396, 0.689], ["O", 0.767, 0.0103, 0.9364], ["O", 0.9401, 0.4733, 0.7204], ["O", 0.2059, 0.3451, 0.7416], ["O", 0.6691, 0.7595, 0.5514], ["O", 0.965, 0.2198, 0.8101], ["Sc", 0.9716, 0.8994, 0.79], ["O", 0.2539, 0.0583, 0.557], ["O", 0.9958, 0.9585, 0.726], ["Sc", 0.3963, 0.8709, 0.9044], ["O", 0.1133, 0.7061, 0.7102], ["Sc", 0.7703, 0.7812, 0.6427], ["O", 0.555, 0.8092, 0.7275], ["Sc", 0.3176, 0.6522, 0.5928], ["Sc", 0.3379, 0.1338, 0.8819], ["O", 0.8103, 0.6947, 0.8887], ["Sc", 0.8775, 0.3452, 0.776], ["O", 0.94, 0.684, 0.6436], ["O", 0.5531, 0.7772, 0.8844], ["O", 0.5118, 0.083, 0.7582], ["O", 0.6015, 0.8967, 0.8118], ["Sc", 0.5026, 0.2154, 0.6328], ["O", 0.8749, 0.9137, 0.6075], ["O", 0.5738, 0.6776, 0.9684], ["Sc", 0.8723, 0.8539, 0.907], ["Sc", 0.1675, 0.5333, 0.7319], ["Sc", 0.5449, 0.9661, 0.6947], ["O", 0.412, 0.6745, 0.6542], ["Sc", 0.9739, 0.6233, 0.8232], ["O", 0.7082, 0.0063, 0.5536], ["Sc", 0.3508, 0.4107, 0.5251], ["Sc", 0.893, 0.4621, 0.8932], ["O", 0.1301, 0.1186, 0.4613], ["O", 0.6171, 0.1332, 0.6756], ["O", 0.075, 0.1987, 0.9661], ["Si", 0.5585, 0.7701, 0.8325], ["O", 0.0456, 0.4941, 0.5844], ["Sc", 0.6171, 0.5942, 0.5328], ["Sc", 0.5416, 0.5636, 0.6352], ["O", 0.3287, 0.5915, 0.7486], ["O", 0.1906, 0.7506, 0.4874], ["O", 0.5067, 0.0171, 0.4982], ["O", 0.2298, 0.2829, 0.9055], ["O", 0.5881, 0.1982, 0.9685], ["O", 0.8666, 0.4626, 0.827], ["O", 0.1695, 0.7708, 0.571], ["O", 0.9342, 0.7119, 0.5576], ["Sc", 0.5989, 0.1451, 0.5319], ["O", 0.2842, 0.8446, 0.7583], ["O", 0.3781, 0.9219, 0.6796], ["O", 0.2866, 0.1928, 0.8104], ["O", 0.2574, 0.5554, 0.5402], ["O", 0.7991, 0.794, 0.477], ["O", 0.7625, 0.4992, 0.9417], ["O", 0.6354, 0.6264, 0.4601], ["Sc", 0.9093, 0.136, 0.8622], ["O", 0.3194, 0.968, 0.848], ["O", 0.0881, 0.1003, 0.887], ["O", 0.8836, 0.8433, 0.9791], ["O", 0.9716, 0.2942, 0.8985], ["Sc", 0.3919, 0.7402, 0.7157], ["Sc", 0.5665, 0.896, 0.5739], ["O", 0.6432, 0.9109, 0.6385], ["O", 0.0863, 0.7816, 0.8221], ["O", 0.7252, 0.1463, 0.8541], ["O", 0.8647, 0.151, 0.66], ["Sc", 0.5627, 0.2432, 0.7324], ["O", 0.3966, 0.8455, 0.9755], ["O", 0.707, 0.6213, 0.6267], ["O", 0.8359, 0.3949, 0.6274], ["O", 0.9734, 0.9655, 0.4984], ["Si", 0.0972, 0.2257, 0.9149], ["Sc", 0.5185, 0.5259, 0.8201], ["Sc", 0.2589, 0.8857, 0.5286], ["Si", 0.7125, 0.3671, 0.6004], ["O", 0.8582, 0.3789, 0.4571], ["O", 0.4941, 0.0533, 0.5995], ["Sc", 0.2509, 0.698, 0.8078], ["O", 0.2251, 0.0919, 0.726], ["O", 0.8914, 0.7279, 0.7757], ["Sc", 0.6512, 0.6312, 0.9134], ["O", 0.0603, 0.656, 0.9756], ["O", 0.7832, 0.7609, 0.704], ["O", 0.2025, 0.3112, 0.5705], ["O", 0.7852, 0.9712, 0.7651], ["Sc", 0.8671, 0.0905, 0.7204], ["O", 0.2615, 0.4974, 0.625], ["O", 0.3868, 0.8404, 0.5726], ["O", 0.7254, 0.4644, 0.5606], ["O", 0.3035, 0.1659, 0.6275], ["O", 0.4246, 0.2765, 0.6899], ["O", 0.6894, 0.2221, 0.4862], ["O", 0.8996, 0.361, 0.9853], ["Sc", 0.665, 0.0665, 0.8001], ["O", 0.4237, 0.253, 0.5596], ["O", 0.346, 0.4716, 0.8386], ["O", 0.0466, 0.8267, 0.912], ["Sc", 0.9361, 0.6629, 0.7125], ["Sc", 0.6129, 0.1419, 0.9086], ["O", 0.1539, 0.9183, 0.6438], ["Sc", 0.1355, 0.9188, 0.8668], ["O", 0.0214, 0.5367, 0.4829], ["Sc", 0.3855, 0.415, 0.9012], ["O", 0.284, 0.3019, 0.4821], ["O", 0.1089, 0.3335, 0.649], ["Sc", 0.3214, 0.0127, 0.7858], ["O", 0.4068, 0.3685, 0.9764], ["Sc", 0.3325, 0.3588, 0.79], ["Sc", 0.9422, 0.3236, 0.6746], ["O", 0.2708, 0.0021, 0.9344], ["Sc", 0.3212, 0.9687, 0.6208], ["O", 0.4904, 0.0253, 0.8984], ["Sc", 0.1625, 0.91, 0.7087], ["O", 0.4338, 0.7061, 0.8164], ["O", 0.4921, 0.4848, 0.4921], ["O", 0.9157, 0.9533, 0.8507], ["O", 0.5472, 0.5084, 0.8823], ["O", 0.651, 0.6682, 0.8107], ["Sc", 0.03, 0.8165, 0.6111], ["O", 0.9808, 0.2309, 0.7295], ["O", 0.689, 0.2254, 0.5875], ["Sc", 0.7148, 0.793, 0.7629], ["O", 0.7402, 0.2238, 0.7563], ["Si", 0.1532, 0.4144, 0.6066], ["Si", 0.2927, 0.1916, 0.5749], ["Sc", 0.8779, 0.5674, 0.5958], ["Sc", 0.7535, 0.0619, 0.6188], ["O", 0.5919, 0.3862, 0.6312], ["O", 0.5099, 0.3765, 0.777], ["Sc", 0.8359, 0.866, 0.5322], ["O", 0.1192, 0.5624, 0.7912], ["O", 0.3519, 0.883, 0.4626], ["O", 0.4694, 0.2576, 0.8868], ["O", 0.0339, 0.5621, 0.8824], ["Sc", 0.0932, 0.6312, 0.5283], ["Sc", 0.142, 0.6642, 0.9185], ["O", 0.1236, 0.0092, 0.7997], ["O", 0.4825, 0.5755, 0.5752], ["Sc", 0.1166, 0.1771, 0.7755]]}, "definitions": "The barrier for holes is the channel's valence edge less the insulator's, and that for electrons is the insulator's conduction edge less the channel's. By our own rule, the glass's valence edge passes over one filled level for every 20 anions, which in oxides usually puts it 0.2 to 0.7 eV under the highest, and with nitrogen can put it further. Its conduction edge passes over up to as many empty levels that are spread over fewer than ten atoms.", "run_times": ["r²SCAN and HSE06 on the channel's crystal in our DFT code (8 atoms): 120 s on 16 vCPUs (Intel Xeon).", "melt, quench and vibrations of the glass with PET-MAD, 6 runs (107 atoms): 1,843 to 2,151 s each on 4 vCPUs (AMD EPYC).", "r²SCAN relaxation of the glass in our DFT code, 6 runs (107 atoms): 164 to 900 s each on 16 vCPUs (AMD EPYC, Intel Xeon).", "levels of the glass in our DFT code, once with HSE06 and twice with dielectric-dependent PBE0, 6 runs (107 atoms): 231 to 603 s each on 16 vCPUs (AMD EPYC, Intel Xeon).", "melt and quench of the insulator on the channel with PET-MAD, 10 runs (229 atoms): 1,013 to 1,483 s each on 16 vCPUs (AMD EPYC, Intel Xeon).", "r²SCAN relaxation of the stack in our DFT code, 10 runs (229 atoms): 141 to 618 s each on 16 vCPUs (AMD EPYC, Intel Xeon)."]}